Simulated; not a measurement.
{"formula": "GeSe", "space_group": "P6_3mc", "property": "one free layer's structure and bands, and the energy to peel it off the crystal", "method": {"name": "r²SCAN+rVV10, with HSE06 for the gap that is marked so", "program": "dft", "known_error": "In our tests its exfoliation energies lay within the wide scatter of measurements for three crystals and 35% under the one measurement for a fourth, the gaps of 11 monolayers were on average a fifth narrower than tunnelling spectra give on a substrate (which itself narrows them), and the ionisation energies of three dichalcogenides were within 0.15 eV of the usual values on a substrate, so that with the narrow gaps their affinities came out 0.4 to 0.6 eV too large, while wide-gap BN's ionisation energy was 1.5 eV too small. Those tests were all without HSE06."}, "notes": ["Energies are for each Å² that the layer has in the crystal.", "The layer is polar, so its ionisation energies and affinities are for its lower face and then its upper one, by the heights in its structure.", "The layer's values leave out spin–orbit coupling.", "The layer was relaxed with about 14 Å of vacuum between its images, keeping its symmetry, and wasn't tested for distortions or unstable vibrations. Its cell is converged to about 0.3% by its stress, with any steps made between relaxations in fixed cells.", "The space group and the ground state are the bulk crystal's, as are the sizes of the errors in the later notes, though their warnings about the method hold for the layer too."], "caution": "Some of these results are doubtful; see the notes after them.", "values": {"exfoliation_energy_meV_per_Å2": 28.3, "exfoliation_energy_meV_per_atom": 173, "layer_band_gap_eV": 2.63, "layer_gap_is_direct": false, "layer_least_direct_gap_eV": 2.84, "layer_valence_top_at": "a point 0.4 of the way from Γ to K", "layer_conduction_bottom_at": "a point 0.7 of the way from Γ to M", "layer_band_gap_hse06_eV": 3.03, "layer_ionisation_energy_eV": [6.29, 5.98], "layer_electron_affinity_eV": [3.66, 3.35], "layer_step_in_vacuum_level_eV": 0.31, "layer_magnetic_order": "none", "layer_thickness_between_outermost_nuclei_Å": 1.43, "layer_strain_when_freed_percent": -3.8, "layer_spacing_in_the_crystal_Å": 3.89, "shortest_contact_between_layers_Å": 2.91}, "structure": {"free_layer": {"layer_group_in_its_standard_setting": "p3m1", "cell": {"a": 3.612, "b": 3.612, "gamma": 120.0}, "columns": ["element", "x", "y", "height_Å"], "atoms": [["Ge", 0.0, 0.0, 0.715], ["Se", 0.3333, 0.6667, -0.715]], "relaxed_in": "r²SCAN+rVV10"}, "bulk_crystal": {"cell": {"a": 3.753, "c": 15.551}, "sites": [["Ge", "2a", 0, 0, 0], ["Ge", "2b", "1/3", "2/3", 0.1247], ["Se", "2b", "1/3", "2/3", 0.414], ["Se", "2b", "1/3", "2/3", 0.7108]], "relaxed_in": "r²SCAN+rVV10", "starting_structure": "a calculated one from the Open Quantum Materials Database"}}, "ground_state": {"method": "r²SCAN+rVV10", "program": "dft", "energy_above_hull_meV_per_atom": 0, "magnetic_order": "none"}, "notes_on_the_results": {"notes": ["Where the edges lie is less sure than the gap, since other valleys may come close.", "In HSE06, by the DFT code, at the same positions and without spin–orbit coupling or a dipole correction, the layer's gap is 3.03 eV, indirect by 0.23 eV. The crystal's gap in HSE06 is 0.22 eV.", "The shortest contact between the crystal's layers is Ge–Ge, which may be partly a chemical bond, unlike those in the van der Waals crystals of our tests.", "The remaining notes are on the crystal's structure and ground state.", "In r²SCAN+rVV10, a gap as narrow as this crystal's is often half the real one, or less."]}, "run_times": {"this_property": ["r²SCAN+rVV10 single point, 8 runs (8 atoms, 1,125 k-points): 10 to 48 s each on 16 vCPUs (AMD EPYC), summing to 3.7 min.", "r²SCAN+rVV10 single point, 3 runs (2 atoms, cell with vacuum): from 4 s (49 k-points) to 8 s (225 k-points) on 4 vCPUs (AMD EPYC), summing to 19 s.", "r²SCAN+rVV10 relaxation in a fixed cell, 10 runs (2 atoms, 225 k-points, cell with vacuum): from 7 s (4 steps) to 11 s (5 steps) on 4 vCPUs (AMD EPYC), summing to 91 s.", "r²SCAN+rVV10 single point with band energies, 3 runs (2 atoms, 49 k-points, cell with vacuum): from 7 s (bands at 57 k-points) to 9 s (bands at 82 k-points) on 4 vCPUs (AMD EPYC), summing to 24 s.", "HSE06 single point with band energies, 3 runs (98 k-points): from 17 s (2 atoms, bands at 6 k-points, cell with vacuum) to 37 s (8 atoms, bands at 3 k-points) on 16 vCPUs (AMD EPYC), summing to 88 s.", "Together these used 91 vCPU-minutes."]}}